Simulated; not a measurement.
{"formula": "C12H16S2", "space_group": "Pc", "property": "relaxed structure and formation energy", "method": {"name": "r²SCAN+rVV10", "program": "dft", "known_error": "On molecular and organic crystals with hydrogen in our tests, none with a Hubbard U, it put 14 formation energies 0.1 eV per atom below their measured enthalpies, and made volumes 5% too small, on average. Its competing phases and elements may have used any of our builds. Put on one zero, their energies agreed within 0.13 meV per atom in nine of ten, but about one magnetic run in fifty ended in another state."}, "notes": ["A learned potential took the relaxation's first steps, and DFT finished it. No distortion of lower symmetry was looked for, except any that an order of spins or orbitals brings, so the crystal may be unstable against one.", "The hull is built from a list of measured and predicted phases of these elements, in the same method. Most of those were relaxed by a learned potential and then loosely by DFT, which in a few left the potential's cell as it was.", "The formation energy leaves out zero-point energy, which matters with so much hydrogen.", "The cohesive energy is relative to free atoms, and not to free molecules.", "An organic compound can lie far above the hull and still keep, since its bonds change only over high barriers.", "The groups are judged by their atoms' distances, and leave out bonds to metals.", "A label such as C1 counts that element's sites, in the structure's order.", "The formation energy is relative to graphite, H₂ molecules and orthorhombic S₈.", "Our list of phases has no other structure of this formula, so none was compared.", "In a crystal of molecules, the gap in r²SCAN+rVV10 was typically 35 to 45% narrower than by G₀W₀ in our tests."], "structure": {"cell": {"a": 4.368, "b": 13.383, "c": 9.563, "beta": 95.13}, "sites": [["C", "2a", 0, 0.0123, 0], ["C", "2a", 0.0335, 0.152, 0.1827], ["C", "2a", 0.078, 0.2976, 0.356], ["C", "2a", 0.2073, 0.0735, 0.1063], ["C", "2a", 0.2472, 0.2168, 0.2787], ["C", "2a", 0.3527, 0.2884, 0.7721], ["C", "2a", 0.3968, 0.4301, 0.941], ["C", "2a", 0.5724, 0.35, 0.8693], ["C", "2a", 0.7182, 0.1249, 0.7977], ["C", "2a", 0.7949, 0.4269, 0.176], ["C", "2a", 0.8475, 0.0722, 0.888], ["C", "2a", 0.9202, 0.3693, 0.261], ["H", "2a", 0.1384, 0.0452, 0.4538], ["H", "2a", 0.2437, 0.3384, 0.4279], ["H", "2a", 0.1845, 0.2484, 0.8287], ["H", "2a", 0.2298, 0.3352, 0.6918], ["H", "2a", 0.2203, 0.3986, 1.002], ["H", "2a", 0.2869, 0.4826, 0.8645], ["H", "2a", 0.3224, 0.0215, 0.1822], ["H", "2a", 0.3776, 0.1703, 0.3573], ["H", "2a", 0.386, 0.1095, 0.0507], ["H", "2a", 0.4155, 0.2533, 0.2175], ["H", "2a", 0.6913, 0.3012, 0.9483], ["H", "2a", 0.7464, 0.3847, 0.8101], ["H", "2a", 0.8277, 0.0277, 0.5553], ["H", "2a", 0.8633, 0.1155, 0.2431], ["H", "2a", 0.9037, 0.1999, 0.1056], ["H", "2a", 0.9153, 0.2629, 0.4225], ["S", "2a", 0.5478, 0.1965, 0.6702], ["S", "2a", 0.6419, 0.4903, 0.5588]], "relaxed_in": "r²SCAN+rVV10", "before_relaxation": {"source": "a measured one from the Crystallography Open Database", "space_group": "Pc", "cell": {"a": 4.54, "b": 13.482, "c": 9.713, "beta": 96.27}, "sites": [["C", "2a", 0, 0.0131, 0], ["C", "2a", 0.0395, 0.1538, 0.179], ["C", "2a", 0.0787, 0.299, 0.3513], ["C", "2a", 0.2046, 0.0759, 0.1042], ["C", "2a", 0.2436, 0.2181, 0.2764], ["C", "2a", 0.3697, 0.2868, 0.7679], ["C", "2a", 0.4148, 0.4283, 0.9355], ["C", "2a", 0.5819, 0.3494, 0.8646], ["C", "2a", 0.7249, 0.1253, 0.7987], ["C", "2a", 0.8072, 0.4257, 0.1672], ["C", "2a", 0.848, 0.0742, 0.8879], ["C", "2a", 0.9263, 0.3697, 0.2516], ["H", "2a", 0.1194, 0.0384, 0.4592], ["H", "2a", 0.2224, 0.3353, 0.4169], ["H", "2a", 0.232, 0.2515, 0.8232], ["H", "2a", 0.2503, 0.3313, 0.7025], ["H", "2a", 0.2708, 0.3956, 0.9903], ["H", "2a", 0.3014, 0.4697, 0.864], ["H", "2a", 0.3105, 0.031, 0.1736], ["H", "2a", 0.354, 0.175, 0.3467], ["H", "2a", 0.355, 0.1093, 0.0539], ["H", "2a", 0.39, 0.2505, 0.2227], ["H", "2a", 0.6901, 0.3061, 0.9353], ["H", "2a", 0.729, 0.3814, 0.8109], ["H", "2a", 0.85, 0.0209, 0.5498], ["H", "2a", 0.8956, 0.1202, 0.2329], ["H", "2a", 0.9264, 0.1968, 0.1095], ["H", "2a", 0.9316, 0.2672, 0.4052], ["S", "2a", 0.5589, 0.1963, 0.6694], ["S", "2a", 0.6552, 0.4918, 0.5494]]}}, "values": {"formation_energy_eV_per_atom": 0.042, "energy_above_hull_meV_per_atom": 213, "cohesive_energy_eV_per_atom": 4.49, "band_gap_eV": 3.68, "gap_is_direct": true, "least_direct_gap_eV": 3.68, "density_g_per_cm3": 1.34, "volume_Å3_per_atom": 9.28, "magnetic_order": "none", "covalent_groups_of_non_metals_per_formula_unit": {"C12H16S2": 1}, "dimensions_of_bonding": 0, "is_polar": true, "nearest_neighbours_Å": {"C–H": 1.09, "C–C": 1.21, "C–S": 1.67}, "neighbours": {"C1, C2, C3, C4, C5 and C8": "2 H at 1.09 to 1.10 Å (106 to 108° apart) and 2 C at 1.45 to 1.54 Å (C–C–C 110 to 113°)", "C6 and C7": "2 H at 1.09 Å (108 to 109° apart), 1 C at 1.52 Å and 1 S at 1.83 Å (C–C–S 113 to 114°)", "C9 and C10": "1 C at 1.21 to 1.22 Å and 1 S at 1.67 Å (C–C–S 177 to 178°)", "C11 and C12": "2 C (1 at 1.21 to 1.22 and 1 at 1.45 Å) (177 to 178° apart)", "H1, H2, H3, H4, H5, H6, H7, H8, H9, H10, H11, H12, H13, H14, H15 and H16": "1 C at 1.09 to 1.10 Å", "S1 and S2": "2 C at 1.67 to 1.83 Å (101 to 102° apart)"}, "lowest_mixture_of_other_formulas": [{"formula": "CH4", "space_group": "I-43m", "share_of_atoms": 0.667, "formation_energy_eV_per_atom": -0.258, "structure_is_from": "the Materials Project"}, {"formula": "C", "share_of_atoms": 0.267}, {"formula": "S", "share_of_atoms": 0.067}], "energy_above_that_mixture_meV_per_atom": 213}, "measured": ["Measured at 200 K: a = 4.540 Å, b = 13.482 Å, c = 9.713 Å and β = 96.27° (Schulte et al., Organic & Biomolecular Chemistry, 2003; COD 7151458). The relaxed volume is 5.8% smaller. In the measured cell, the relaxed fractional coordinates put every atom but H within 0.07 Å of its measured place, and every H within 0.23 Å. A measured place of H is often rough, above all where it was found with X-rays, which hardly see H and put it too near the atom that it is bonded to."], "notes_on_the_results": {"notes": ["Its volume ends 6% smaller than in the measured structure from which it began. The calculation leaves out thermal and zero-point expansion.", "The strongest bonds, judged by their lengths, form separate C₁₂H₁₆S₂ groups, and the shortest contact between those is H–H at 2.22 Å. Between atoms other than H it is C–S at 3.55 Å.", "No moments survive from a start with parallel spins.", "The band gap is direct, at Γ."]}, "run_times": {"relaxation_and_ground_state": ["The learned potential PET-MAD, first guess at the structure, which DFT may not use (60 atoms): 23 s on 4 vCPUs (Intel Xeon).", "r²SCAN+rVV10 single point (60 atoms, 20 k-points, spin-polarised): 19 s on 16 vCPUs (AMD EPYC).", "r²SCAN+rVV10 relaxation, 3 runs (60 atoms): from 13 s (16 k-points, 2 steps) to 30 s (20 k-points, 10 steps) on 16 vCPUs (AMD EPYC), summing to 69 s.", "r²SCAN+rVV10 single point with band energies, 2 runs (60 atoms, 16 k-points): 17 s (bands at 21 k-points) and 25 s (bands at 55 k-points) on 16 vCPUs (AMD EPYC).", "Together these used 36 vCPU-minutes."]}}